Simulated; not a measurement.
{"formula": "Mg2ZnS3", "space_group": "Cc", "property": "refractive index and optical absorption", "method": {"name": "r²SCAN by independent particles, moved to HSE06's gap, without excitons, local fields, phonons or spin–orbit coupling", "program": "dft", "known_error": "In our tests on 54 crystals with direct gaps over 1.2 eV, it missed the refractive index measured below the gap by 3% on average, while Abbe numbers were about a quarter too high, and absorption near the edge was often only half the measured."}, "notes": ["The remaining notes are on the crystal's structure and ground state.", "The gap in r²SCAN is typically 20 to 30% too narrow, by our tests."], "structure": {"cell": {"a": 6.821, "b": 11.833, "c": 6.812, "beta": 109.32}, "sites": [["Mg", "4a", 0, 0.0836, 0], ["Mg", "4a", 0.0009, 0.2529, 0.5003], ["Zn", "4a", 0.0016, 0.4187, 0.0015], ["S", "4a", 0.366, 0.4156, 0.1201], ["S", "4a", 0.3794, 0.2439, 0.621], ["S", "4a", 0.3815, 0.0776, 0.1346]], "relaxed_in": "r²SCAN", "starting_structure": "a calculated one from the Alexandria database"}, "values": {"refractive_index_at_long_wavelengths": 2.07, "electronic_permittivity": 4.28, "refractive_index_at_589_nm": 2.13, "birefringence_at_long_wavelengths": 0.005, "birefringence_at_589_nm": 0.006, "abbe_number": 23, "onset_of_direct_absorption_at_1_per_μm_eV": 4.13, "onset_above_band_gap_eV": 0.03, "onset_of_direct_absorption_at_10_per_μm_eV": 5.05, "direct_absorption_at_589_nm_per_μm": 0, "efficiency_of_an_ideal_solar_cell_0.5_μm_thick_by_direct_absorption_percent": 0.0}, "ground_state": {"method": "r²SCAN", "program": "dft", "energy_above_hull_meV_per_atom": 31, "magnetic_order": "none"}, "notes_on_the_results": {"notes": ["Every transition is moved up by 0.50 eV, which makes the least direct gap 4.10 eV, as in HSE06. That is also its band gap.", "The transition across r²SCAN's least direct gap, at Γ, is allowed: its Kane energy 2|p|²/m is 11 eV, as a mean over polarisations. That is summed over the 3 transitions within about 0.03 eV of the lowest.", "The polarisations' onsets lie close together: their spread, from where one reaches 1 per μm to where all do, is 0.02 eV.", "Up to 11 eV, the mean ε₂, smoothed, has peaks of 8.8 at 6.7 eV and 8.8 at 8.8 eV.", "The onsets share the error of HSE06's gap. In our tests on crystals other than halides to which it gave 4 to 6 eV, HSE06 missed 14 measured band gaps by 0.4 eV on average, nearly always too narrow, and 28 edges of absorption by as much, either way."]}, "run_times": {"this_property": ["HSE06 single point with band energies (12 atoms, 3×3×3 k-mesh, bands at 2 k-points): 54 s on 16 vCPUs (AMD EPYC).", "r²SCAN single point with independent-particle optics, 2 runs (12 atoms, 4×4×4 k-mesh): 13 s (1 k-point for the optics, 26 empty bands) and 5.2 min (50 empty bands) on 4 vCPUs (AMD EPYC).", "Together these used 36 vCPU-minutes."]}}